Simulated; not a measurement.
{"formula": "AlP", "space_group": "F-43m", "property": "point defect", "of": {"defect": "interstitial H"}, "method": {"name": "HSE06 supercell at one k-point, with the atoms relaxed from where r²SCAN left them after a search in PBEsol, and corrected for its size, with r²SCAN's changes of energy in a larger supercell of 128 atoms", "program": "VASP 6.6.1, with our DFT code for the band gap and the permittivities, and pydefect 0.10.1 for the correction", "known_error": "Hydrogen's levels were 0.09 eV from measured ones on average in eight semiconductors; those tests had no larger supercell and no relaxation in the hybrid."}, "notes": ["Charges from +1 to −1 were calculated, in a supercell of 54 atoms whose images lie 11.6 Å apart. There, at one mean-value k-point, away from Γ, VASP relaxed eleven defect structures with PBEsol, and then, with r²SCAN, the best at each charge that the defect held. A relaxation stops, often at its first step in the second functional, once it is predicted to gain under 4 meV more in the first or 8 meV in the second, and that gain is counted. One that runs out of steps may have up to 50 meV left. The size correction (after Kumagai and Oba) uses a static permittivity of 9.5.", "Only the nearest neighbours are listed, so longer bonds may be left out.", "The remaining notes are on the crystal's structure and ground state.", "The gap in r²SCAN is typically 20 to 30% too narrow, by our tests."], "structure": {"cell": {"a": 5.479}, "sites": [["Al", "4a", 0, 0, 0], ["P", "4c", 0.25, 0.25, 0.25]], "relaxed_in": "r²SCAN", "starting_structure": "a measured one from the Crystallography Open Database"}, "values": {"host_band_gap_eV": 2.29, "stable_charges": [1, -1], "transition_levels": [{"charges": "+1/-1", "above_valence_band_eV": 1.43, "below_conduction_band_eV": 0.86}]}, "ground_state": {"method": "r²SCAN", "program": "our DFT code", "energy_above_hull_meV_per_atom": 0, "magnetic_order": "none"}, "notes_on_the_results": {"notes": ["VASP then relaxed the perfect cell and four of the defect's structures in HSE06, on the same lattice. The perfect cell's atoms hardly moved. The valence-band top is the perfect cell's highest level, moved by r²SCAN's step from its k-point to the true top, and the gap of 2.3 eV is HSE06's by our DFT code.", "With r²SCAN, VASP also relaxed the states that are stable or nearly so in a larger supercell, of 128 atoms whose images lie 15.5 Å apart, and corrected them likewise. That changed their energies by −0.02 eV at +1, +0.06 eV at 0 and −0.04 eV at −1. HSE06 wasn't run in that cell, and its energies at those charges are given the same changes.", "As the Fermi level rises through the gap, the defect's charge goes from +1 to −1. (+1/−1) lies 1.43 eV above the valence-band top and 0.86 eV below the conduction-band bottom. It takes more than one electron at once (negative U), and there the charge 0 lies 0.67 eV higher.", "Counting from the valence-band top, the study from r²SCAN's energies, in the same gap, has (+1/−1) at 1.42 eV.", "At a charge of +1, it has 1 P at 1.43 Å. At a charge of −1, it has 2 Al at 1.91 to 2.00 Å.", "The defect's own relaxation in HSE06 gained 0.01 eV at +1, 0.01 eV at 0 and 0.01 eV at −1.", "From H₂ gas at 1000 K and 1 bar, whatever else that would form, H⁺ costs 0.76 eV with the Fermi level at the valence-band top."]}, "run_times": {"this_property": ["Our DFT code, r²SCAN single point (2 atoms, 6×6×6 k-mesh): 3 s on 4 vCPUs (Intel Xeon).", "Our DFT code, HSE06 single point with band energies (2 atoms, 6×6×6 k-mesh, bands at 2 k-points): 7 s on 16 vCPUs (Intel Xeon).", "Our DFT code, r²SCAN single point with band energies (2 atoms, 432 k-points, bands at 4 k-points): 3 s on 4 vCPUs (Intel Xeon).", "Our DFT code, r²SCAN DFPT Γ-point phonons, permittivity and Born charges with their ground state (2 atoms, 6×6×6 k-mesh, 6×6×6 k-mesh for the density and further k-points of its own for the field's response): 7 s on 4 vCPUs (Intel Xeon).", "pydefect, finite-size charge corrections, 23 runs: 2 to 3 s each on 4 vCPUs, summing to 49 s.", "Its runs, timed or not, include those on the perfect crystal, and the semilocal search for the defect's structures."]}}